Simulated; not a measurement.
{"material": "amorphous SiO₂/largely crystalline HfO₂ with an oxide layer of 50% Mg and 50% Sr", "family": "dipole layers between amorphous silica and largely crystalline hafnia", "design": {"dopant": "Mg", "codopant": "Sr", "share": 50}, "added_cations_1e14_per_cm2": {"Mg": 3.63, "Sr": 3.63}, "method": "Learned potentials made this structure. NEP89 quenched the two films, and PET-MAD relaxed them, and then, with every mass set to 25 u, melted the middle of the stack at 5000 K, held it at 3200 K for 4.5 ps, cooled it to 1400 K in 9 ps and then to 100 K, and relaxed it. r²SCAN at 500 eV (PAW, Γ point, dipole correction) then relaxed it for up to 12 steps, towards 0.12 eV/Å. Atoms tagged 0 stayed where the potentials put them, and those tagged 2 moved as one body. The undoped stacks' and crystalline oxides' values were calculated beforehand in the DFT code, with the same PAW files. A threshold shift is the vacuum step of a blank, which is the same stack with a layer of HfO₂, less this stack's.", "check_against_measurements": "This method missed its check: for six elements, differences between mean shifts were 0.32 V off, where 0.25 was allowed and predicting no change gives 0.44. That supports a large change's direction, and not its size. The other quantities are unchecked. Measured with Sr alone, in other stacks: the most negative of five caps of unknown dose (Kirsch et al., Applied Physics Letters, 2008), whose shifts were 0.25 to 0.6 V in size (Sivasubramani et al., VLSI Symposium 2007).", "limits": "There is no silicon channel, gate metal or fixed charge, and the layer was put at the interface by hand. The potentials have no explicit long-range electrostatics. PET-MAD's energies favour large dipoles more than r²SCAN's do, so it probably exaggerates differences between layers. The slab's free faces can set its gap. The melt's height is fixed by an assumed volume for each oxide, which the added thickness mostly repeats.", "note": "This is one small glass. Its step scatters from glass to glass by 0.6 to 1.2 V, depending on the layer, so only the mean of many is a prediction. A state's shares are as the DFT code divides it among the atoms, and another division would give other shares.", "zero_of_the_shifts": "The blank only adds HfO₂ to HfO₂, which should shift nothing, yet its vacuum step lies 0.26 ± 0.05 V from that of the stack with no layer, for an unknown cause. So the zero of these shifts is unsure by about that much, and those from the blank were mostly more negative than the measured ones.", "threshold_shift_of_all_cells_V": {"mean": -0.717, "standard_error": 0.08, "cells": 128, "mean_from_the_stack_with_no_layer": -0.452}, "r2SCAN": {"vacuum_step_hafnia_less_silica_eV": -0.151, "slab_gap_eV": 3.9, "highest_filled_state_shares": {"O": 0.93, "Si": 0.0, "Hf": 0.01, "Mg": 0.02, "Sr": 0.05}, "lowest_empty_state_shares": {"O": 0.67, "Si": 0.23, "Hf": 0.02, "Mg": 0.02, "Sr": 0.06}, "threshold_shift_V": -1.474, "largest_force_left_eV_per_angstrom": 0.083, "dopants": {"Mg": {"effective_coordination_number": 4.56, "oxygen_bond_angstrom": 2.072, "share_of_its_oxygens_on_Si": 0.67, "share_of_its_oxygens_on_Hf": 0.27}, "Sr": {"effective_coordination_number": 5.9, "oxygen_bond_angstrom": 2.608, "share_of_its_oxygens_on_Si": 0.83, "share_of_its_oxygens_on_Hf": 0.22}}, "Si_O_Si_bridges": 42, "oxygens_on_one_Si": 13, "O_O_bonds": 0}, "structure_from_the_learned_potentials": {"cell_angstrom": [10.5, 10.5, 29.0], "elements": "O Si O O O O O O O O O O O Si Si Si O O Si Si O O O O Si Si O Si Si O Si O Si O O O O Si O Si Si O O O Si O O O O O Si O O O O O O O Si O Si O Si O O Si Si Si Si O O O O Hf O O O Hf O O O Hf O O Hf O O Hf Hf O O Hf O O O O Hf O O O O Hf Hf O Hf O Hf Hf O Hf O O O Hf O O Hf O O Hf O O O Hf Hf O Hf O O O O Hf Hf O O Hf O O O O O Hf O O O O Mg Sr O O Mg Sr Mg Mg O Sr O O O Sr", "tags": "1001100011101111001100100000111001101100011111010110100111100001110011001211212221112211222111111221212222212112122211212211211122122112211122211111111111111111", "positions_angstrom": [[7.583, 9.205, 12.176], [8.002, 7.991, 6.344], [7.133, 3.147, 7.714], [7.92, 6.559, 9.799], [0.634, 4.329, 9.94], [8.863, 3.274, 5.807], [6.727, 7.056, 5.957], [1.797, 2.548, 8.793], [2.119, 8.009, 13.223], [6.259, 5.142, 17.544], [1.69, 6.447, 11.065], [3.029, 1.208, 6.879], [6.238, 1.158, 12.501], [7.582, 0.5, 15.491], [0.194, 1.005, 15.08], [5.636, 5.162, 15.982], [7.755, 9.486, 5.682], [6.931, 1.698, 5.458], [4.503, 4.931, 11.681], [6.18, 9.972, 12.765], [6.109, 5.636, 8.09], [7.339, 0.576, 7.818], [10.236, 10.052, 12.192], [2.779, 5.827, 8.695], [5.842, 5.8, 6.502], [6.678, 1.872, 8.585], [9.803, 2.257, 8.262], [6.895, 0.259, 6.259], [4.616, 9.016, 9.905], [4.868, 6.51, 15.575], [2.779, 7.393, 11.891], [10.271, 7.116, 8.475], [10.006, 3.238, 6.944], [0.129, 1.743, 13.54], [4.91, 3.713, 12.623], [5.298, 10.439, 6.261], [5.711, 5.362, 10.673], [7.388, 1.93, 11.56], [10.113, 4.796, 7.39], [2.876, 5.554, 7.095], [8.895, 7.682, 9.133], [6.687, 2.346, 10.134], [8.414, 0.83, 10.949], [5.372, 10.088, 10.836], [8.832, 9.836, 11.355], [0.353, 1.839, 10.869], [8.03, 8.326, 7.928], [3.224, 4.315, 10.764], [1.516, 6.285, 6.51], [7.336, 2.074, 15.279], [0.71, 0.931, 12.228], [4.183, 9.732, 8.427], [9.227, 0.229, 15.251], [0.881, 2.665, 6.295], [4.234, 6.1, 6.372], [9.265, 8.838, 10.178], [4.869, 9.194, 13.285], [3.334, 8.413, 10.733], [2.028, 5.227, 10.059], [3.01, 3.944, 6.902], [10.464, 6.344, 7.051], [6.355, 4.455, 5.687], [4.367, 0.51, 7.465], [7.884, 3.102, 12.493], [2.265, 0.628, 12.338], [6.313, 6.337, 9.537], [2.219, 2.569, 7.214], [7.271, 3.165, 6.102], [0.38, 2.736, 9.536], [5.563, 7.759, 9.522], [9.401, 7.14, 6.045], [5.075, 1.674, 8.367], [4.192, 10.134, 19.082], [9.217, 10.131, 23.114], [2.023, 9.773, 17.929], [0.468, 10.007, 19.892], [5.717, 8.667, 21.721], [9.231, 5.85, 19.418], [2.217, 0.89, 21.534], [2.218, 3.416, 21.723], [7.468, 0.924, 23.49], [7.634, 8.623, 17.844], [9.422, 9.746, 17.918], [7.36, 10.076, 19.482], [7.466, 7.549, 22.011], [3.966, 6.175, 23.482], [3.944, 9.054, 15.916], [3.844, 3.298, 17.948], [2.218, 10.132, 23.116], [3.968, 8.983, 23.542], [9.215, 0.885, 21.532], [5.765, 0.846, 19.429], [7.47, 2.096, 19.914], [5.676, 7.849, 18.063], [2.135, 7.218, 17.768], [7.533, 7.297, 19.792], [7.509, 3.377, 18.226], [3.968, 0.925, 23.486], [2.218, 8.666, 21.724], [9.379, 7.225, 17.912], [5.718, 6.142, 21.529], [2.231, 5.851, 19.322], [3.967, 2.3, 22.015], [9.217, 3.41, 21.726], [5.717, 4.884, 23.111], [7.464, 3.735, 23.541], [3.966, 7.551, 22.013], [0.442, 3.171, 17.998], [7.466, 8.983, 23.538], [3.752, 8.604, 17.784], [3.93, 2.047, 19.888], [0.469, 3.732, 23.541], [9.143, 4.573, 17.55], [5.718, 10.134, 23.114], [9.219, 8.662, 21.723], [0.465, 6.173, 23.491], [9.178, 0.624, 19.436], [3.887, 7.255, 19.831], [9.221, 6.134, 21.53], [2.248, 0.681, 19.412], [2.212, 6.139, 21.532], [3.968, 3.734, 23.541], [7.492, 4.751, 19.667], [0.481, 8.603, 18.448], [0.467, 7.545, 22.016], [0.436, 4.708, 19.495], [5.749, 6.226, 19.346], [4.078, 4.815, 19.243], [0.468, 8.982, 23.542], [7.467, 6.176, 23.482], [7.593, 7.775, 16.017], [2.217, 4.883, 23.114], [7.466, 2.298, 22.016], [0.525, 7.218, 19.921], [5.716, 2.34, 17.998], [0.468, 2.297, 22.015], [5.717, 3.417, 21.72], [0.515, 2.023, 19.77], [2.262, 2.024, 17.891], [9.113, 2.088, 18.041], [5.72, 0.891, 21.534], [9.217, 4.882, 23.115], [0.465, 0.922, 23.486], [1.241, 10.295, 14.972], [0.305, 2.345, 15.998], [4.429, 4.012, 16.102], [5.708, 8.331, 15.176], [2.4, 5.924, 15.503], [6.841, 10.052, 14.369], [3.921, 6.286, 12.372], [8.785, 6.202, 16.266], [9.291, 3.773, 14.434], [2.999, 9.609, 14.126], [6.343, 3.152, 13.905], [10.276, 6.06, 15.008], [10.174, 8.383, 14.189], [2.08, 4.524, 17.614], [7.019, 10.374, 16.887], [6.901, 4.743, 15.048], [4.053, 1.736, 11.114]]}, "structure_after_r2SCAN": {"cell_angstrom": [10.5, 10.5, 29.0], "elements": "O Si O O O O O O O O O O O Si Si Si O O Si Si O O O O Si Si O Si Si O Si O Si O O O O Si O Si Si O O O Si O O O O O Si O O O O O O O Si O Si O Si O O Si Si Si Si O O O O Hf O O O Hf O O O Hf O O Hf O O Hf Hf O O Hf O O O O Hf O O O O Hf Hf O Hf O Hf Hf O Hf O O O Hf O O Hf O O Hf O O O Hf Hf O Hf O O O O Hf Hf O O Hf O O O O O Hf O O O O Mg Sr O O Mg Sr Mg Mg O Sr O O O Sr", "tags": "1001100011101111001100100000111001101100011111010110100111100001110011001211212221112211222111111221212222212112122211212211211122122112211122211111111111111111", "positions_angstrom": [[7.625, 9.313, 12.145], [8.002, 7.991, 6.344], [7.133, 3.147, 7.714], [7.931, 6.556, 9.803], [0.615, 4.328, 9.945], [8.863, 3.274, 5.807], [6.727, 7.056, 5.957], [1.797, 2.548, 8.793], [2.134, 8.074, 13.146], [6.509, 5.35, 17.119], [1.668, 6.485, 11.012], [3.029, 1.208, 6.879], [6.234, 1.266, 12.366], [7.573, 0.746, 15.34], [0.207, 1.139, 14.852], [5.819, 5.366, 15.605], [7.755, 9.486, 5.682], [6.931, 1.698, 5.458], [4.477, 4.966, 11.644], [6.183, 10.087, 12.617], [6.109, 5.636, 8.09], [7.339, 0.576, 7.818], [10.285, 10.058, 12.09], [2.779, 5.827, 8.695], [5.842, 5.8, 6.502], [6.678, 1.872, 8.585], [9.803, 2.257, 8.262], [6.895, 0.259, 6.259], [4.655, 9.033, 9.879], [4.982, 6.677, 15.253], [2.766, 7.432, 11.828], [10.271, 7.116, 8.475], [10.006, 3.238, 6.944], [0.195, 1.819, 13.303], [4.91, 3.746, 12.557], [5.298, 10.439, 6.261], [5.678, 5.417, 10.651], [7.419, 2.009, 11.486], [10.113, 4.796, 7.39], [2.876, 5.554, 7.095], [8.895, 7.682, 9.133], [6.693, 2.423, 10.087], [8.438, 0.896, 10.871], [5.44, 10.135, 10.756], [8.86, 9.903, 11.286], [0.403, 1.764, 10.754], [8.03, 8.326, 7.928], [3.198, 4.33, 10.747], [1.516, 6.285, 6.51], [7.39, 2.344, 15.215], [0.785, 0.899, 12.102], [4.183, 9.732, 8.427], [9.191, 0.476, 15.0], [0.881, 2.665, 6.295], [4.234, 6.1, 6.372], [9.26, 8.877, 10.125], [4.924, 9.227, 13.098], [3.371, 8.417, 10.674], [2.006, 5.238, 10.045], [3.01, 3.944, 6.902], [10.464, 6.344, 7.051], [6.355, 4.455, 5.687], [4.367, 0.51, 7.465], [7.929, 3.196, 12.372], [2.34, 0.589, 12.221], [6.324, 6.358, 9.524], [2.219, 2.569, 7.214], [7.271, 3.165, 6.102], [0.376, 2.741, 9.508], [5.614, 7.796, 9.481], [9.401, 7.14, 6.045], [5.075, 1.674, 8.367], [4.394, 10.268, 18.713], [9.437, 10.272, 22.64], [2.231, 9.904, 17.543], [0.652, 10.142, 19.442], [5.937, 8.808, 21.247], [9.427, 5.969, 18.956], [2.437, 1.031, 21.06], [2.438, 3.556, 21.248], [7.688, 1.065, 23.016], [7.836, 8.739, 17.527], [9.603, 9.886, 17.454], [7.624, 10.155, 19.168], [7.686, 7.69, 21.536], [4.185, 6.316, 23.008], [4.068, 9.234, 15.617], [4.048, 3.419, 17.516], [2.438, 10.273, 22.641], [4.188, 9.124, 23.068], [9.435, 1.026, 21.057], [6.032, 0.931, 18.907], [7.676, 2.206, 19.435], [5.88, 7.998, 17.644], [2.298, 7.356, 17.325], [7.752, 7.424, 19.321], [7.718, 3.486, 17.762], [4.187, 1.066, 23.011], [2.437, 8.806, 21.249], [9.548, 7.355, 17.451], [5.938, 6.282, 21.055], [2.419, 5.987, 18.867], [4.187, 2.441, 21.541], [9.437, 3.551, 21.252], [5.937, 5.025, 22.637], [7.684, 3.876, 23.066], [4.186, 7.692, 21.538], [0.653, 3.319, 17.59], [7.686, 9.124, 23.063], [3.93, 8.721, 17.462], [4.135, 2.202, 19.398], [0.688, 3.873, 23.066], [9.332, 4.698, 17.116], [5.938, 10.274, 22.64], [9.439, 8.803, 21.248], [0.684, 6.314, 23.016], [9.393, 0.75, 19.0], [4.077, 7.392, 19.361], [9.44, 6.275, 21.056], [2.47, 0.836, 18.963], [2.431, 6.28, 21.058], [4.188, 3.875, 23.066], [7.696, 4.873, 19.221], [0.668, 8.752, 18.004], [0.687, 7.686, 21.542], [0.642, 4.854, 19.055], [5.949, 6.343, 18.908], [4.296, 4.969, 18.772], [0.688, 9.122, 23.068], [7.686, 6.317, 23.008], [7.775, 8.029, 15.612], [2.437, 5.024, 22.64], [7.686, 2.438, 21.542], [0.725, 7.356, 19.451], [5.908, 2.515, 17.582], [0.688, 2.438, 21.54], [5.937, 3.558, 21.246], [0.744, 2.164, 19.325], [2.466, 2.153, 17.418], [9.333, 2.22, 17.624], [5.94, 1.032, 21.059], [9.437, 5.023, 22.64], [0.685, 1.063, 23.012], [1.193, 10.376, 14.796], [0.45, 2.527, 15.643], [4.745, 4.101, 15.65], [5.799, 8.489, 14.914], [2.478, 6.154, 15.075], [6.762, 10.318, 14.258], [3.861, 6.294, 12.353], [8.756, 6.266, 15.857], [9.486, 3.969, 14.08], [3.01, 9.721, 13.939], [6.398, 3.349, 13.817], [10.316, 6.188, 14.649], [10.001, 8.528, 14.162], [2.298, 4.665, 17.167], [7.056, 10.627, 16.772], [7.131, 5.052, 14.675], [4.076, 1.814, 11.042]]}, "run_times": ["melt and quench of 2 cells with the learned potential PET-MAD, 64 runs (160 atoms): 1,977 to 6,755 s each on 4 vCPUs (AMD EPYC, Intel Xeon).", "r²SCAN relaxation, 128 runs (160 atoms): 87 to 1,146 s each on 16 vCPUs (AMD EPYC, Intel Xeon).", "HSE06 single point, 4 runs (160 atoms): 406 to 487 s each on 16 vCPUs (AMD EPYC)."]}